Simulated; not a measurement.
{"formula": "InGa2F9", "space_group": "P321", "property": "Seebeck coefficient against doping and temperature", "of": {"carriers": "holes"}, "method": {"name": "Boltzmann equation at a constant relaxation time, on HSE06's bands with spin–orbit coupling, as our own script fitted them to its levels and r²SCAN's", "program": "The DFT code and BoltzTraP2 26.3.1", "known_error": "In our only tests with gaps over 1 eV in r²SCAN, on three oxides and TiCoSb, whose gaps reach 2.2 eV, it fell short of all 14 measured coefficients, typically by a third."}, "notes": ["BoltzTraP2 interpolated the bands from 89 k-points that symmetry leaves distinct, and misses further points near the edges by about 1 meV.", "Each mass is that of one parabolic band with as many holes and the same conductivity or Seebeck coefficient.", "The values without an axis are for grains of all orientations side by side.", "While one sign of carrier conducts, the coefficient depends on how the relaxation time changes with energy, and not on its length. The second set of values has scattering in proportion to the density of states, which in doped crystals missed measurements by more, nearly always falling short, and sometimes had the wrong sign.", "Doping only moves the Fermi level in the static crystal's bands, which is crude at 10²¹ per cm³. Phonon drag and polarons are left out, and whether the crystal can be so doped or so heated isn't calculated.", "The remaining notes are on the crystal's structure and ground state.", "The gap of a halide in r²SCAN is typically 25 to 35% too narrow, by our tests."], "caution": "Some of these results are doubtful; see the notes after them.", "values": {"net_doping_per_cm3": [1e+18, 1e+19, 1e+20, 1e+21], "seebeck_coefficient_microvolt_per_K": {"300 K": [765, 567, 370, 180], "600 K": [850, 651, 453, 257], "900 K": [901, 703, 505, 308]}, "seebeck_coefficient_with_scattering_by_density_of_states_microvolt_per_K": {"300 K": [688, 490, 294, 114], "600 K": [789, 591, 393, 198], "900 K": [848, 649, 451, 254]}, "seebeck_coefficient_by_axis_microvolt_per_K": {"a": {"300 K": [778, 580, 382, 193], "600 K": [856, 658, 459, 263], "900 K": [902, 703, 505, 308]}, "c": {"300 K": [746, 548, 350, 160], "600 K": [838, 640, 442, 247], "900 K": [901, 703, 504, 309]}}, "conductivity_over_relaxation_time_1e18_per_ohm_m_s": {"300 K": [0.0038, 0.038, 0.37, 3.4], "600 K": [0.002, 0.02, 0.19, 1.8], "900 K": [0.0013, 0.013, 0.12, 1.2]}, "conductivity_over_relaxation_time_by_axis_1e18_per_ohm_m_s": {"a": {"300 K": [0.0034, 0.034, 0.34, 3.1], "600 K": [0.0019, 0.019, 0.19, 1.8], "900 K": [0.0012, 0.012, 0.12, 1.2]}, "c": {"300 K": [0.0046, 0.046, 0.45, 3.8], "600 K": [0.0021, 0.021, 0.2, 1.9], "900 K": [0.0013, 0.013, 0.13, 1.2]}}, "fermi_level_below_the_valence_band_top_eV": {"300 K": [-0.17, -0.11, -0.05, 0.02], "600 K": [-0.41, -0.29, -0.17, -0.05], "900 K": [-0.67, -0.5, -0.32, -0.14]}, "conductivity_mass_in_electron_masses": {"300 K": [7.5, 7.5, 7.5, 8.4], "600 K": [14, 14, 14, 15], "900 K": [23, 23, 23, 24]}, "seebeck_mass_in_electron_masses": {"300 K": [8.2, 8.2, 8.2, 8.1], "600 K": [7.9, 7.9, 7.9, 7.8], "900 K": [7.8, 7.9, 7.8, 7.8]}, "highest_power_factor_over_relaxation_time_1e10_W_per_m_K2_s": {"300 K": 11, "600 K": 12, "900 K": 11}, "doping_at_that_power_factor_per_cm3": {"300 K": 1e+21, "600 K": 1e+21, "900 K": 1e+21}, "seebeck_coefficient_at_that_power_factor_microvolt_per_K": {"300 K": 180, "600 K": 257, "900 K": 308}, "gap_of_these_bands_eV": 6.9}, "structure": {"cell": {"a": 5.001, "c": 7.007}, "sites": [["In", "1a", 0, 0, 0], ["Ga", "2d", "1/3", "2/3", 0.3469], ["F", "3f", 0.6174, 0, 0.5], ["F", "6g", 0.0504, 0.3457, 0.1871]], "relaxed_in": "r²SCAN", "starting_structure": "a calculated one, made by putting other elements into a structure from the Materials Project or the Crystallography Open Database and relaxing it with the learned potential PET-OMat"}, "ground_state": {"method": "r²SCAN", "program": "dft", "energy_above_hull_meV_per_atom": 25, "magnetic_order": "none"}, "notes_on_the_results": {"notes": ["The holes are so heavy that they may hop rather than move in bands, which the calculation assumes.", "The bands are r²SCAN's, corrected by a fit to HSE06's own levels at 37 k-points. Near the edges the fit misses a point that is left out of it by about 3 meV, on average.", "The bands have a gap of 6.90 eV, against a gap of 5.40 eV in r²SCAN with spin–orbit coupling.", "Within 0.3 eV of their top, the valence bands have maxima at A (one valley), at A (one valley, 0.02 eV lower), at K (2 valleys, 0.17 eV lower), at Γ (one valley, 0.18 eV lower) and further off at other points. Valleys with a barrier of under 15 meV between them count as one.", "The highest power factor is sought among the dopings of 10¹⁷ to 10²¹ per cm³ that give the coefficient the carriers' own sign, and leave the Fermi level within 0.5 eV of the gap. At 300, 600 and 900 K it is still rising at one of those limits."]}, "run_times": {"this_property": ["r²SCAN+SOC single point with band energies, 3 runs (12 atoms, 72 k-points): from 8 s (bands at 18 k-points) to 21 s (bands at 38 k-points) on 16 vCPUs, summing to 40 s.", "r²SCAN+SOC single point with band energies (12 atoms, 72 k-points, bands at 7 k-points): 23 s on 4 vCPUs (AMD EPYC).", "Gaussian-process model of a hybrid's correction to the bands, 3 runs: 1 to 2 s each on 4 vCPUs (AMD EPYC), summing to 5 s.", "HSE06+SOC single point with band energies, 2 runs (12 atoms, 36 k-points, light settings): 74 s (bands at 12 k-points) and 81 s (bands at 18 k-points) on 16 vCPUs (AMD EPYC).", "BoltzTraP2, band interpolation and Boltzmann transport (12 atoms, 34 bands, 89 irreducible k-points): 11 s on 4 vCPUs (AMD EPYC).", "BoltzTraP2, band interpolation and search for valleys (12 atoms, 34 bands, 89 irreducible k-points): 3 s on 4 vCPUs (AMD EPYC).", "Together these used 55 vCPU-minutes."]}}